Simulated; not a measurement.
{"series": "Guests put into the same voids of amorphous Ta₅₀N₃₂O₁₈, in which only the guest changes", "guest": "La", "host": "amorphous Ta₅₀N₃₂O₁₈", "what": "One extra La atom, put in turn into each cell's roomiest void and the roomiest that lies 4.5 Å or more from that, and the lowest way that was found out of the place in which it comes to rest. That can be the site of a host atom, which it has pushed away. These are single hops, often uphill or with neighbours moving too, and not a path across the film.", "method": "Plane-wave PAW DFT in our DFT code, in neutral cells at the host's own lattice, with a Gaussian smearing of 0.1 eV and no vibrational terms. r²SCAN relaxed the atoms to about 0.025 eV/Å, and ran climbing-image elastic bands to 0.06, at the one k-point (¼, ¼, ¼) and without the program's default test that a top has only one unstable direction. Its energies are single points with a search for lower electronic states, on a shifted 2×2×2 mesh, with a smooth cutoff centred on 540 eV, and are extrapolated to no smearing. PBEsol and RPBE have the same structures, scaled to the host's volume in that functional, with no relaxation or search of their own, so a very low barrier can come out negative. They start from r²SCAN's state, or for a foreign guest from V to Ni afresh, with a moment on it.", "search": "The learned potential PET-MAD-S 1.6 let the guest fall, up to six times, to any lower state that it found within 2 Å or behind a barrier under 0.3 eV. It then pulled it in up to 16 directions until it rested in a well 2 Å or more away, and relaxed up to six of those paths. r²SCAN ran up to four of the lowest. From r²SCAN's start, another learned potential then made bands to up to 32 points around the guest, and r²SCAN ran up to three of the lowest. Where r²SCAN met a lower start, both searches proposed again from there, for up to six rounds in all. r²SCAN's lowest band from the last start that moves the guest 1.8 Å or more is given, with any that ends in a well preferred.", "definitions": "The solution energy is the cell's with the guest, less the host's and that of an atom of the guest's element. Where the host relaxed to a lower state once the guest was taken out, that state is the reference (host_settled_by_eV). The barrier is the path's top over its start, and the top over the element is the sum of those two. Any settling of the glass along the path counts in its top and end. An element's reference is its crystal, relaxed in each functional: double hexagonal close-packed La. A rate is (kT/h) exp(−barrier/kT), with that prefactor assumed, for a guest that is already at the start. It ignores the hop back, and so is no rate of diffusion. Neighbours lie within 0.45 Å of the sum of the two covalent radii. Charges and volumes are Bader's, and are null where the program warned of unstable basins at or beside the guest, and for Be, whose charges proved erratic. Moments are Hirshfeld's, and in a host that is otherwise no magnet a small one on the cell alone may be an artefact. atoms_near lists those within 3.6 Å of the guest, by their x, y and z from it in Å. band is at the one k-point, and gives each image's distance of the guest from its start in Å, and its energy in eV. Of the other bands, an unfinished one was usually stopped as too high, so its top is no saddle, and one to no well ends under 0.05 eV below its top. band's_warnings are the program's own codes. estimated_change_at_a_relaxed_volume_eV comes from the pressures and the bulk modulus, and isn't included in any value.", "lab_check": "This missed its check. It rests on three loose measurements of Cu's activation energy, with a mark of 25% on average. The last probably includes the energy of solution, and our mean top over the element is 58% under it. We found no value that we could use for amorphous Ta–N, Ta–Si–N, Ti–Si–N, W–N or a carbide. In 32 scored cases in metallic glasses the same barrier was on average 53% off, and too low in all. So these single hops' barriers and rates shouldn't be taken for those of long-range diffusion. No solution energy was checked.", "known_errors": "Sites differ, so in nitrides and carbides a case's mean solution energy has a standard error of about 0.24 eV (34% of its typical size), and its mean barrier one of 0.23 eV (18%). In other hosts those are 0.16 eV (26%) and 0.18 eV (16%). A missed path leaves a barrier too high, and a missed site leaves a solution energy too high and usually its barrier too low. A settling of the glass that no run exposed counts as binding, and leaves a solution energy too low. The later rounds of the search lowered the first round's top by over 0.1 eV in 161 of 791 voids. In 5% of hops the motion across the top is chiefly the host's, so the barrier of the guest's own step may differ. In 15 cases, a search twice as hard from another seed moved 90 solution energies by a mean of 0.24 eV (31% of their mean size): 22 down and 14 up by over 0.1 eV, and at worst by 2.0. It moved 88 barriers by a mean of 0.29 eV (22% of their mean size): 22 down and 24 up by over 0.1 eV, and at worst by 2.5. It moved those 15 cases' mean barriers by a mean of 0.16 eV (12% of their mean size). Going from the one k-point to the mesh moved 1309 barriers of voids and vacancies by a mean of 0.05 eV (5% of their mean size), and a 3×3×3 mesh then moved 16 voids' barriers by a mean of 0.02 eV (1% of their mean size). VASP's r²SCAN, on the same structures, differed from 23 barriers by a mean of 0.005 eV (0.5% of their mean size). The test of a top's order left 13 voids' barriers unchanged, 12 of them in metallic glasses. Three more, in trial cells of nitrides, gave no comparison, as the repeat found a lower start. No larger cell was tried.", "the_host": {"cells": "3 periodic cells with no surface, chosen from four or five for a low energy and no strong Bragg peak, though so small a cell can be partly ordered or demixed. Learned potentials quenched them from the melt (NEP89, under 1 GPa, at about 100 and 600 K/ps; PET-MAD-S 1.6 at about 300 K/ps), with springs to keep hot anions from pairing. The learned PET-MAD-S 1.6 annealed each briefly and kept whichever of 410 or more local disturbances, swaps of unlike atoms among them, lowered it, and r²SCAN relaxed it to about zero stress. Such a glass can still settle further, and a deposited film can be more porous, less pure or crystalline.", "atoms_in_a_cell": {"N": 36, "O": 20, "Ta": 56}, "in_r²SCAN_without_spin": {"density_g_cm3": 13.16, "one_cell's_rough_bulk_modulus_GPa": 230, "states_at_the_Fermi_level_per_eV_and_atom": 0.28, "mean_Bader_charges_e": {"N": -1.71, "O": -1.29, "Ta": 1.56}}}, "over_the_voids": {"solution_energy_eV": {"count": 6, "r²SCAN's_range": [-3.9, 0.59], "r²SCAN's_standard_error": 0.75, "methods'_agreement_beyond_0.05_eV": {"on_each_member's_sign": {"agree": 5, "disagree": 1}, "on_each_pair's_order": {"agree": 14, "disagree": 0, "too_close_to_tell": 1}}}, "barrier_eV": {"count": 6, "r²SCAN's_range": [1.94], "r²SCAN's_standard_error": 0.5, "methods'_agreement_beyond_0.05_eV": {"on_each_member's_sign": {"agree": 6, "disagree": 0}, "on_each_pair's_order": {"agree": 11, "disagree": 4}}}, "top_over_the_element_eV": {"count": 6, "r²SCAN's_range": [-1.11], "r²SCAN's_standard_error": 0.72, "methods'_agreement_beyond_0.05_eV": {"on_each_member's_sign": {"agree": 6, "disagree": 0}, "on_each_pair's_order": {"agree": 13, "disagree": 1, "too_close_to_tell": 1}}}}, "voids": [{"cell": 1, "solution_energy_eV": {"r²SCAN": 0.59, "PBEsol": -0.08, "RPBE": 0.53}, "barrier_eV": {"r²SCAN": 1.94, "PBEsol": 2.06, "RPBE": 1.97}, "top_over_the_element_eV": {"r²SCAN": 2.53, "PBEsol": 1.98, "RPBE": 2.5}, "end_over_start_eV": {"r²SCAN": 1.05, "PBEsol": 1.09, "RPBE": 0.88}, "log10_of_the_hop's_rate_per_s": {"100 °C": {"r²SCAN": -13.3, "PBEsol": -15.0, "RPBE": -13.7, "spread": 1.7}, "400 °C": {"r²SCAN": -1.3, "PBEsol": -2.3, "RPBE": -1.6, "spread": 1.0}}, "in_r²SCAN": {"start's_distance_from_the_void_Å": 0.7, "at_the_start": {"neighbours": {"N": {"count": 2, "shortest_Å": 2.54, "mean_Å": 2.66}, "O": {"count": 5, "shortest_Å": 2.34, "mean_Å": 2.45}, "Ta": {"count": 10, "shortest_Å": 2.93, "mean_Å": 3.32}}, "charge_e": 1.57, "volume_Å³": 17.5, "moment_μB": 0.0}, "host_atoms_displaced_over_1_Å_at_the_start": {"N": 1, "O": 5, "Ta": 1}, "rise_in_the_cell's_pressure_on_insertion_GPa": 4.32, "estimated_change_at_a_relaxed_volume_eV": {"solution_energy": -0.35, "barrier": -0.17}, "at_the_top": {"neighbours": {"N": {"count": 1, "shortest_Å": 3.08, "mean_Å": 3.08}, "O": {"count": 7, "shortest_Å": 2.26, "mean_Å": 2.62}, "Ta": {"count": 12, "shortest_Å": 2.78, "mean_Å": 3.58}}, "charge_e": 1.72, "volume_Å³": 18.6, "moment_μB": 0.0}, "moving_most_across_the_top": "the guest", "at_the_end": {"neighbours": {"N": {"count": 1, "shortest_Å": 2.65, "mean_Å": 2.65}, "O": {"count": 5, "shortest_Å": 2.25, "mean_Å": 2.52}, "Ta": {"count": 13, "shortest_Å": 2.8, "mean_Å": 3.5}}, "charge_e": 1.46, "volume_Å³": 18.1, "moment_μB": 0.0}, "jump_Å": 2.59, "neighbours_left_behind": 9, "other_atoms_that_moved_over_1_Å": [], "band": [[0.0, 0.0], [0.0, 0.64], [0.0, 0.28], [0.1, 0.04], [0.1, 0.05], [0.0, 0.08], [0.0, 0.32], [0.1, 0.48], [0.5, 1.1], [1.5, 2.03], [2.6, 1.16]], "other_bands'_tops_eV": ["2.18"], "moved_with_spin": false, "rise_in_the_cell's_pressure_from_start_to_top_GPa": 0.95}}, {"cell": 1, "doubts": ["Some of these results are doubtful; see the notes after them."], "solution_energy_eV": {"r²SCAN": -0.8, "PBEsol": -1.38, "RPBE": -0.45}, "barrier_eV": {"r²SCAN": 2.1, "PBEsol": 1.99, "RPBE": 1.75}, "top_over_the_element_eV": {"r²SCAN": 1.3, "RPBE": 1.3}, "end_over_start_eV": {"r²SCAN": 2.06, "PBEsol": 1.99, "RPBE": 1.75}, "log10_of_the_hop's_rate_per_s": {"100 °C": {"r²SCAN": -15.5, "PBEsol": -13.9, "RPBE": -10.7, "spread": 4.8}, "400 °C": {"r²SCAN": -2.6, "PBEsol": -1.7, "RPBE": 0.1, "spread": 2.7}}, "in_r²SCAN": {"start's_distance_from_the_void_Å": 1.1, "at_the_start": {"neighbours": {"N": {"count": 1, "shortest_Å": 2.74, "mean_Å": 2.74}, "O": {"count": 7, "shortest_Å": 2.24, "mean_Å": 2.58}, "Ta": {"count": 12, "shortest_Å": 3.14, "mean_Å": 3.68}}, "charge_e": 1.98, "volume_Å³": 18.3, "moment_μB": 0.0}, "host_atoms_displaced_over_1_Å_at_the_start": {"N": 1, "O": 1}, "rise_in_the_cell's_pressure_on_insertion_GPa": 2.19, "estimated_change_at_a_relaxed_volume_eV": {"solution_energy": -0.09, "barrier": -0.2}, "at_the_top": {"neighbours": {"N": {"count": 2, "shortest_Å": 2.81, "mean_Å": 2.95}, "O": {"count": 4, "shortest_Å": 2.17, "mean_Å": 2.23}, "Ta": {"count": 11, "shortest_Å": 2.92, "mean_Å": 3.63}}, "charge_e": 1.93, "volume_Å³": 18.0, "moment_μB": 0.0, "atoms_near": "O 0.15 -1.53 -1.53; O -0.93 -0.06 2.01; O 1.15 1.90 -0.41; O -1.67 1.37 -0.77; N 1.02 -2.28 1.28; Ta -0.47 -2.88 -0.08; Ta -0.65 3.01 0.15; N -0.06 2.32 2.05; O -0.04 1.53 -2.86; Ta 2.32 2.00 1.22; N -2.34 -2.30 0.39; N 2.25 0.41 2.45; O -3.33 0.21 0.79; Ta 2.80 -2.05 0.15; Ta 0.44 0.82 3.41"}, "moving_most_across_the_top": "the guest", "at_the_end": {"neighbours": {"N": {"count": 3, "shortest_Å": 2.82, "mean_Å": 2.99}, "O": {"count": 5, "shortest_Å": 2.17, "mean_Å": 2.46}, "Ta": {"count": 11, "shortest_Å": 3.02, "mean_Å": 3.62}}, "charge_e": 1.89, "volume_Å³": 18.0, "moment_μB": 0.0}, "jump_Å": 2.73, "neighbours_left_behind": 13, "other_atoms_that_moved_over_1_Å": ["O 1.2"], "band": [[0.0, 0.0], [0.5, 0.03], [0.9, 0.21], [1.5, 0.51], [2.0, 0.87], [2.4, 1.7], [2.6, 2.04], [2.7, 1.97]], "other_bands'_tops_eV": ["2.91"], "proposed_paths_that_gave_no_band": 1, "moved_with_spin": false, "rise_in_the_cell's_pressure_from_start_to_top_GPa": 1.72}, "notes_on_the_results": {"doubts": ["The end lies under 0.05 eV below the top, on the band or in the single points, so the guest may fall straight back."]}}, {"cell": 2, "doubts": ["Some of these results are doubtful; see the notes after them."], "solution_energy_eV": {"r²SCAN": -3.52, "PBEsol": -3.68, "RPBE": -2.73}, "barrier_eV": {"r²SCAN": 2.72, "PBEsol": 2.62, "RPBE": 2.49}, "top_over_the_element_eV": {"r²SCAN": -0.8, "PBEsol": -1.06, "RPBE": -0.24}, "end_over_start_eV": {"r²SCAN": 2.64, "PBEsol": 2.4, "RPBE": 2.33}, "log10_of_the_hop's_rate_per_s": {"100 °C": {"r²SCAN": -23.8, "PBEsol": -22.5, "RPBE": -20.8, "spread": 3.0}, "400 °C": {"r²SCAN": -7.2, "PBEsol": -6.5, "RPBE": -5.5, "spread": 1.7}}, "host_settled_by_eV": {"r²SCAN": 0.41}, "in_r²SCAN": {"start's_distance_from_the_void_Å": 0.2, "at_the_start": {"neighbours": {"N": {"count": 2, "shortest_Å": 2.69, "mean_Å": 2.69}, "O": {"count": 7, "shortest_Å": 2.39, "mean_Å": 2.57}, "Ta": {"count": 11, "shortest_Å": 3.27, "mean_Å": 3.58}}, "charge_e": 2.06, "volume_Å³": 17.2, "moment_μB": 0.0, "atoms_near": "O -0.40 1.11 -2.08; O -1.07 -2.02 0.72; O 2.15 0.90 0.72; O -2.43 0.27 -0.12; N 1.23 -1.65 -1.73; O -1.06 2.19 1.16; N 1.60 -1.71 1.34; O 0.27 -0.07 2.78; O -1.71 -1.27 -1.92; Ta 1.26 0.06 -3.01; Ta 2.33 -0.10 2.36; O -2.38 0.38 2.31; Ta -2.45 0.62 -2.25; Ta 1.45 -3.06 -0.20; Ta -3.02 -1.24 1.09; Ta 3.03 1.42 -1.00; O 1.75 2.93 -0.85; Ta -0.19 -2.26 2.69"}, "host_atoms_displaced_over_1_Å_at_the_start": {"O": 1}, "rise_in_the_cell's_pressure_on_insertion_GPa": 1.13, "estimated_change_at_a_relaxed_volume_eV": {"solution_energy": 0.0, "barrier": -0.01}, "at_the_top": {"neighbours": {"N": {"count": 2, "shortest_Å": 2.72, "mean_Å": 2.97}, "O": {"count": 6, "shortest_Å": 2.21, "mean_Å": 2.51}, "Ta": {"count": 8, "shortest_Å": 3.13, "mean_Å": 3.46}}, "charge_e": 2.01, "volume_Å³": 18.7, "moment_μB": 0.0}, "moving_most_across_the_top": "the guest", "at_the_end": {"neighbours": {"N": {"count": 1, "shortest_Å": 2.51, "mean_Å": 2.51}, "O": {"count": 5, "shortest_Å": 2.3, "mean_Å": 2.39}, "Ta": {"count": 7, "shortest_Å": 3.04, "mean_Å": 3.34}}, "charge_e": 1.95, "volume_Å³": 18.3, "moment_μB": 0.0}, "jump_Å": 2.46, "neighbours_left_behind": 13, "other_atoms_that_moved_over_1_Å": ["Ta 1.1"], "band": [[0.0, 0.0], [0.2, 0.28], [0.3, 0.53], [0.4, 0.38], [0.4, 0.88], [0.3, 0.66], [0.7, 0.89], [1.3, 1.85], [2.0, 2.65], [2.5, 2.56]], "other_bands'_tops_eV": ["6.22 (unfinished)"], "moved_with_spin": false, "rise_in_the_cell's_pressure_from_start_to_top_GPa": 0.28}, "notes_on_the_results": {"doubts": ["The host settled by 0.4 eV around this guest, so its cell is no longer quite the one that other guests met."]}}, {"cell": 2, "doubts": ["Some of these results are doubtful; see the notes after them."], "solution_energy_eV": {"PBEsol": -2.92, "RPBE": -2.16}, "barrier_eV": {"PBEsol": 4.71, "RPBE": 4.37}, "top_over_the_element_eV": {"PBEsol": 1.79, "RPBE": 2.21}, "end_over_start_eV": {"PBEsol": 4.23, "RPBE": 3.94}, "log10_of_the_hop's_rate_per_s": {"100 °C": {"r²SCAN": -59.1, "PBEsol": -50.8, "RPBE": -46.1, "spread": 13.0}, "400 °C": {"r²SCAN": -26.8, "PBEsol": -22.1, "RPBE": -19.6, "spread": 7.2}}, "in_r²SCAN": {"start's_distance_from_the_void_Å": 5.2, "at_the_start": {"neighbours": {"N": {"count": 1, "shortest_Å": 3.09, "mean_Å": 3.09}, "O": {"count": 7, "shortest_Å": 2.32, "mean_Å": 2.48}, "Ta": {"count": 12, "shortest_Å": 3.32, "mean_Å": 3.7}}, "charge_e": 2.12, "volume_Å³": 17.7, "moment_μB": 0.0, "atoms_near": "O -0.67 0.30 -2.20; O 1.87 -1.32 0.51; O -1.26 1.86 1.03; O 1.79 1.70 -0.20; O -2.50 -0.12 -0.27; O -1.06 -2.29 0.57; O 0.05 -0.47 2.62; N 1.16 -2.14 -1.90; Ta 0.83 -0.61 -3.15; O -2.56 -0.07 2.12; O -2.11 -1.84 -2.08; Ta 2.54 1.35 -1.98; Ta -2.64 0.12 -2.39; Ta -1.27 1.20 3.11; Ta 1.41 -3.28 -0.15; Ta -3.05 -1.68 0.88"}, "host_atoms_displaced_over_1_Å_at_the_start": {"N": 1, "O": 2}, "rise_in_the_cell's_pressure_on_insertion_GPa": 1.48, "estimated_change_at_a_relaxed_volume_eV": {"solution_energy": -0.05, "barrier": -0.32}, "at_the_top": {"neighbours": {"N": {"count": 2, "shortest_Å": 2.35, "mean_Å": 2.79}, "O": {"count": 5, "shortest_Å": 2.22, "mean_Å": 2.44}, "Ta": {"count": 10, "shortest_Å": 3.07, "mean_Å": 3.5}}, "charge_e": 1.84, "volume_Å³": 17.9, "moment_μB": 0.0, "atoms_near": "O -0.65 -0.73 1.99; O 0.11 2.01 -1.14; N 2.08 -0.39 -1.03; O -1.81 1.46 0.76; O -1.58 -0.22 -1.99; O 2.25 0.44 1.38; Ta 2.45 -1.56 0.99; Ta 1.68 1.42 -2.17; Ta -1.94 2.06 -1.29; Ta -1.45 -2.31 -1.70; N 0.75 -2.87 1.27; Ta -2.53 0.15 2.22; O 0.38 0.38 -3.39; Ta -1.27 -2.78 1.72; N 0.58 -2.53 -2.36"}, "moving_most_across_the_top": "O, 2.6 Å from the guest", "at_the_end": {"neighbours": {"N": {"count": 2, "shortest_Å": 2.35, "mean_Å": 2.74}, "O": {"count": 6, "shortest_Å": 2.23, "mean_Å": 2.65}, "Ta": {"count": 9, "shortest_Å": 3.04, "mean_Å": 3.43}}, "charge_e": 1.79, "volume_Å³": 18.4, "moment_μB": 0.0}, "jump_Å": 2.46, "neighbours_left_behind": 10, "other_atoms_that_moved_over_1_Å": ["O 1.9"], "band": [[0.0, 0.0], [0.4, 0.7], [1.5, 3.39], [2.3, 5.35], [1.7, 4.94], [0.2, 1.49], [0.2, 1.2], [1.2, 3.67], [2.5, 4.59]], "band's_warnings": ["neb_end_point"], "proposed_paths_that_gave_no_band": 2, "moved_with_spin": false, "rise_in_the_cell's_pressure_from_start_to_top_GPa": 2.82}, "notes_on_the_results": {"doubts": ["The motion across the top is chiefly that of other atoms, so the barrier of the hopping atom's own step may differ."]}}, {"cell": 3, "doubts": ["Some of these results are doubtful; see the notes after them."], "solution_energy_eV": {"r²SCAN": -3.79, "PBEsol": -3.64, "RPBE": -2.78}, "barrier_eV": {"r²SCAN": 2.9, "PBEsol": 2.45, "RPBE": 2.44}, "top_over_the_element_eV": {"r²SCAN": -0.89, "PBEsol": -1.19, "RPBE": -0.33}, "end_over_start_eV": {"r²SCAN": 2.89, "PBEsol": 2.56, "RPBE": 2.44}, "log10_of_the_hop's_rate_per_s": {"100 °C": {"r²SCAN": -26.2, "PBEsol": -20.2, "RPBE": -20.1, "spread": 6.1}, "400 °C": {"r²SCAN": -8.5, "PBEsol": -5.2, "RPBE": -5.1, "spread": 3.4}}, "in_r²SCAN": {"start's_distance_from_the_void_Å": 0.3, "at_the_start": {"neighbours": {"N": {"count": 3, "shortest_Å": 2.5, "mean_Å": 2.59}, "O": {"count": 6, "shortest_Å": 2.54, "mean_Å": 2.77}, "Ta": {"count": 10, "shortest_Å": 3.34, "mean_Å": 3.69}}, "charge_e": 2.1, "volume_Å³": 19.0, "moment_μB": 0.0}, "host_atoms_displaced_over_1_Å_at_the_start": {}, "rise_in_the_cell's_pressure_on_insertion_GPa": -0.29, "estimated_change_at_a_relaxed_volume_eV": {"solution_energy": 0.0, "barrier": -0.03}, "at_the_top": {"neighbours": {"N": {"count": 3, "shortest_Å": 2.47, "mean_Å": 2.71}, "O": {"count": 3, "shortest_Å": 2.18, "mean_Å": 2.57}, "Ta": {"count": 10, "shortest_Å": 3.22, "mean_Å": 3.65}}, "charge_e": 1.9, "volume_Å³": 20.3, "moment_μB": 0.0}, "moving_most_across_the_top": "the guest", "at_the_end": {"neighbours": {"N": {"count": 3, "shortest_Å": 2.49, "mean_Å": 2.7}, "O": {"count": 3, "shortest_Å": 2.18, "mean_Å": 2.51}, "Ta": {"count": 9, "shortest_Å": 3.21, "mean_Å": 3.59}}, "charge_e": 1.91, "volume_Å³": 20.0, "moment_μB": 0.0}, "jump_Å": 2.28, "neighbours_left_behind": 11, "other_atoms_that_moved_over_1_Å": ["O 1.6", "O 1.4", "N 1.2", "N 1.1", "N 1.1", "N 1.0", "Ta 1.0"], "band": [[0.0, 0.0], [0.0, 0.09], [0.2, 0.64], [0.2, 1.01], [0.2, 1.0], [0.2, 0.72], [0.1, 0.97], [0.8, 2.17], [1.8, 2.81], [2.1, 2.87], [2.3, 2.8]], "other_bands'_tops_eV": ["3.59 (unfinished)"], "proposed_paths_that_gave_no_band": 1, "moved_with_spin": false, "rise_in_the_cell's_pressure_from_start_to_top_GPa": 1.53}, "notes_on_the_results": {"doubts": ["The end lies under 0.05 eV below the top, on the band or in the single points, so the guest may fall straight back."]}}, {"cell": 3, "solution_energy_eV": {"r²SCAN": -3.9, "PBEsol": -3.91, "RPBE": -2.84}, "barrier_eV": {"r²SCAN": 2.8, "RPBE": 2.43}, "top_over_the_element_eV": {"r²SCAN": -1.11, "PBEsol": -1.23, "RPBE": -0.41}, "end_over_start_eV": {"r²SCAN": 2.7, "PBEsol": 2.55, "RPBE": 2.36}, "log10_of_the_hop's_rate_per_s": {"100 °C": {"r²SCAN": -24.9, "PBEsol": -23.3, "RPBE": -20.0, "spread": 4.9}, "400 °C": {"r²SCAN": -7.8, "PBEsol": -6.9, "RPBE": -5.1, "spread": 2.7}}, "in_r²SCAN": {"start's_distance_from_the_void_Å": 5.8, "at_the_start": {"neighbours": {"N": {"count": 3, "shortest_Å": 2.48, "mean_Å": 2.57}, "O": {"count": 6, "shortest_Å": 2.56, "mean_Å": 2.78}, "Ta": {"count": 10, "shortest_Å": 3.34, "mean_Å": 3.7}}, "charge_e": 2.1, "volume_Å³": 19.0, "moment_μB": 0.0}, "host_atoms_displaced_over_1_Å_at_the_start": {"N": 1}, "rise_in_the_cell's_pressure_on_insertion_GPa": -0.69, "estimated_change_at_a_relaxed_volume_eV": {"solution_energy": -0.01, "barrier": -0.03}, "at_the_top": {"neighbours": {"N": {"count": 2, "shortest_Å": 2.27, "mean_Å": 2.38}, "O": {"count": 3, "shortest_Å": 2.25, "mean_Å": 2.52}, "Ta": {"count": 10, "shortest_Å": 3.27, "mean_Å": 3.68}}, "charge_e": 1.98, "volume_Å³": 20.6, "moment_μB": 0.0, "atoms_near": "O 2.21 0.43 0.01; N -0.66 -0.99 1.93; O 0.00 -1.06 -2.10; N -1.62 1.15 -1.49; O 1.48 0.92 -2.38; N 0.91 3.04 -0.72; Ta -2.89 1.46 0.46; O 2.20 -0.19 2.59; Ta 0.18 -0.13 3.41; Ta -1.01 3.10 -1.14; Ta -0.36 0.94 -3.31; N -0.28 1.72 3.04"}, "moving_most_across_the_top": "the guest", "at_the_end": {"neighbours": {"N": {"count": 3, "shortest_Å": 2.27, "mean_Å": 2.62}, "O": {"count": 3, "shortest_Å": 2.25, "mean_Å": 2.54}, "Ta": {"count": 10, "shortest_Å": 3.23, "mean_Å": 3.66}}, "charge_e": 1.96, "volume_Å³": 20.4, "moment_μB": 0.0}, "jump_Å": 2.0, "neighbours_left_behind": 10, "other_atoms_that_moved_over_1_Å": ["Ta 2.8", "N 1.2"], "band": [[0.0, 0.0], [0.1, 0.14], [0.2, 1.19], [0.2, 2.33], [0.2, 1.53], [0.5, 1.87], [1.2, 1.3], [1.2, 1.35], [1.3, 2.39], [1.9, 2.82], [2.0, 2.74]], "moved_with_spin": false, "rise_in_the_cell's_pressure_from_start_to_top_GPa": 2.19}}], "run_times": ["a search for paths on the learned potential PET-MAD-S 1.6 (113 atoms): 5,161 s on 16 vCPUs (AMD EPYC).", "r²SCAN relaxations and elastic bands in our DFT code, for a guest in a void, 14 runs (112 to 113 atoms): 23 to 128 s each on one H100.", "searches for saddles and their ends with a learned potential, and not DFT, 7 runs (113 atoms): 4 to 66 s each on one shared H100.", "searches for lower electronic states, and single points in r²SCAN, PBEsol and RPBE, in our DFT code, 8 runs (112 to 113 atoms): 51 to 184 s each on one H100.", "a search for paths on the learned potential PET-MAD-S 1.6, 3 runs (113 atoms): 1,429 to 1,893 s each on 4 vCPUs (AMD EPYC, Intel Xeon).", "r²SCAN relaxation of an element's crystal in our DFT code (4 atoms): 1,844 s on 8 vCPUs (Intel Xeon).", "PBEsol relaxation of an element's crystal in our DFT code (4 atoms): 77 s on 8 vCPUs (Intel Xeon).", "RPBE relaxation of an element's crystal in our DFT code (4 atoms): 45 s on 8 vCPUs (AMD EPYC).", "searches for lower electronic states, and single points in r²SCAN, PBEsol and RPBE, in our DFT code, 2 runs (112 atoms): 53 to 59 s each on one H200."]}